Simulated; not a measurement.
{"formula": "TiV4Fe5", "space_group": "P4/mmm", "property": "optical response and colour of a metal", "method": {"name": "r²SCAN", "program": "dft", "known_error": "In our tests on 21 metals, its reflectance near 633 nm missed the measured one by 4 percentage points in the median, but by 19 to 28 in copper, TiN and AuAl₂, and in an earlier test by 38 in VN."}, "notes": ["The spectrum is that of independent particles, without local fields or spin–orbit coupling. The free electrons' damping isn't calculated, but taken as 0.1 eV. The transitions between bands are smeared by 0.1 eV, and their lifetimes, which would smooth peaks and dips, are left out.", "A reflectance is a flat surface's at normal incidence, and the colour is that of its mirror reflection in daylight. They and ε are means over polarisations. The film is free-standing and has that mean ε, and the sunlight is AM1.5G. The sphere is far smaller than the wavelength, and a value for a range is a mean over photon energy. The dip is the lowest clear local minimum from 390 to 750 nm, and its place is only rough.", "These are the figures of the magnetic order that is given, and can change much with that order. The plasma energy and colour can be far off if the moments are false.", "The lowest plasmon is taken as the first energy at which ε₁ rises through zero with an ε₂ under 2, or under 5 if that zero is sharp. The strongest peak of energy loss can lie far higher. Over 8 eV ε₁ often grazes zero, so the plasmon can be many eV wide, and another zero could have counted. Its energy hasn't been tested against measurement.", "The remaining notes are on the crystal's structure and ground state.", "r²SCAN puts the magnetic metals Cr, Fe and Co too low in energy beside many of their compounds, so one that has been made can seem unstable, most of all where that element is among its competing phases.", "r²SCAN can give a metal moments that are too large, or that the real one lacks, and can choose the wrong order."], "structure": {"cell": {"a": 2.947, "c": 14.772}, "sites": [["Ti", "1a", 0, 0, 0], ["V", "2g", 0, 0, 0.2022], ["V", "2g", 0, 0, 0.401], ["Fe", "1d", 0.5, 0.5, 0.5], ["Fe", "2h", 0.5, 0.5, 0.107], ["Fe", "2h", 0.5, 0.5, 0.3027]], "relaxed_in": "r²SCAN", "starting_structure": "a calculated one from the Alexandria database"}, "values": {"unscreened_plasma_energy_of_free_electrons_eV": 4.61, "least_unscreened_plasma_energy_over_polarisations_eV": 4.33, "polarisation_of_plasmon_and_onset": "none, as they are those of the mean ε", "lowest_plasmon_eV": 15.91, "interband_onset_eV": null, "reflectance_percent": {"450 nm": 52, "550 nm": 47, "633 nm": 49, "650 nm": 49}, "permittivity_at_633_nm": {"ε1": 3.2, "ε2": 17}, "dip_in_reflectance": {"wavelength_nm": 560, "reflectance_percent": 47}, "interband_ε2": {"0.5 eV": 57, "0.75 eV": 28, "1 eV": 25, "1.25 eV": 26, "1.5 eV": 23, "2 eV": 17, "3 eV": 23, "5 eV": 9.5}, "colour_CIELAB": {"L*": 74, "a*": 2, "b*": -4, "C*": 5}, "sunlight_absorbed_by_an_opaque_piece_percent": 42, "daylight_through_a_10_nm_film_percent": 25, "width_of_hyperbolic_range_eV": 0.0, "absorption_of_a_small_sphere_in_water_um2_per_um3": {"400 to 700 nm": 11, "700 to 1350 nm": 5.9}, "mean_interband_ε2_from_800_to_2500_nm": 29}, "ground_state": {"method": "r²SCAN", "program": "dft", "energy_above_hull_meV_per_atom": 45, "magnetic_order": "ferrimagnetic"}, "notes_on_the_results": {"notes": ["The free electrons' plasma energy is 4.61 eV (4.7 across c and 4.3 along c). The mean ε₁ first rises through zero at 1.71 eV, but with an ε₂ of 20 that is too damped to count as a plasmon. The lowest zero that is sharp, or has little loss, is the plasmon at 15.91 eV.", "Up to 8 eV, the mean ε₂ of the transitions between bands has local peaks of 25 at 3.4 eV and 5.5 at 7.2 eV. It is already over 1 at 0.3 eV, the lowest energy that is looked at, so no onset is given. A clear window, in which it stays under 1 just above the plasmon, is looked for only where the plasmon lies under 5 eV.", "The absorption of a small sphere of it in water has no strong, clear peak between 0.5 and 5 eV, but rises to 47 μm² per μm³ by 5 eV. The sphere's plasmon needs ε₁ near −3.5 and a small ε₂.", "From 3.33 eV to 3.43 eV, ε₁ is negative for one polarisation and positive for another, and that is the widest of several such stretches. But to count as hyperbolic it has to be larger in size than ε₂ in both, and no such range is 0.05 eV wide. Within that stretch it comes nearest at 3.40 eV, where ε is 0.72 + 25i across c and −0.60 + 23i along c."]}, "run_times": {"this_property": ["r²SCAN single point with independent-particle optics (10 atoms, 676 k-points, 338-point k-mesh for the optics, 169 bands, k·p interpolation between the k-points, spin-polarised): 4.1 min on 4 vCPUs (AMD EPYC)."]}}